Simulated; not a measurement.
{"formula": "ThSe4Br6", "space_group": "P-1", "property": "Bader charges", "method": {"name": "r²SCAN+rVV10, with Bader's analysis of the density", "program": "our DFT code", "known_error": "In our tests on over 100 crystals, our DFT code's and VASP's mean charges of an element differed by 0.01 e in the median, and by about 0.3 e at most, in perchlorates, where our DFT code's match a calculation with all the electrons."}, "notes": ["A Bader charge is not an oxidation state: in a salt it's usually smaller, and in an alloy it also counts how the atoms share the space.", "Our own script averages the atoms' charges, and gives any maximum of the density on a bond between two like atoms of a non-metal or metalloid to those atoms.", "The values leave out spin–orbit coupling."], "caution": "The crystal's structure or ground state is in some doubt; see the notes after the results.", "values": {"mean_charges_e": {"Th": 2.45, "Se": 0.28, "Br": -0.59}, "mean_basin_volumes_Å3": {"Th": 21.3, "Se": 26.6, "Br": 38.5}}, "structure": {"cell": {"a": 6.835, "b": 7.07, "c": 7.745, "alpha": 93.01, "beta": 99.65, "gamma": 100.27}, "sites": [["Th", "1a", 0, 0, 0], ["Se", "2i", 0.3038, 0.5402, 0.3623], ["Se", "2i", 0.371, 0.2902, 0.5305], ["Br", "2i", 0.0736, 0.8211, 0.6805], ["Br", "2i", 0.197, 0.3595, 0.9199], ["Br", "2i", 0.3718, 0.9339, 0.1929]], "relaxed_in": "r²SCAN+rVV10", "starting_structure": "a calculated one from the Open Quantum Materials Database"}, "ground_state": {"method": "r²SCAN+rVV10", "program": "our DFT code", "energy_above_hull_meV_per_atom": 18, "magnetic_order": "none"}, "notes_on_the_results": {"notes": ["The remaining notes are on the crystal's structure and ground state.", "In our tests on crystals of molecules, so narrow a gap in r²SCAN+rVV10 was typically 25 to 40% narrower than HSE06's, which may itself be too narrow."]}, "run_times": {"this_property": ["Our DFT code, r²SCAN+rVV10 single point with Bader charges (11 atoms, 120 k-points): 19 s on 16 vCPUs (Intel Xeon)."]}}